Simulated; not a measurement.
{"formula": "C9H9BrCuN5", "space_group": "P-1", "property": "point defect", "of": {"defect": "C vacancy", "site": ["C", "2i", 0.4447, 0.327, 0.8834]}, "method": {"name": "r²SCAN+rVV10 supercell at one k-point, searched from several starting structures in PBEsol, corrected for its size, and set against HSE06's band edges", "program": "VASP 6.6.1, with our DFT code for the band edges and the permittivity, and pydefect 0.10.1 for the correction"}, "notes": ["Only the nearest neighbours are listed, so longer bonds may be left out.", "The remaining notes are on the crystal's structure and ground state.", "r²SCAN binds monovalent Cu in halides too weakly against divalent Cu and the metal, by 0.3 to 0.5 eV for each Cu atom in our tests against measurement. So it makes the real CuCl, CuBr and CuI unstable, and halides with less Cu too stable.", "r²SCAN+rVV10 puts Cu's and Ag's filled d levels too high, so such a compound's gap is typically 0.6 to 1.1 eV too narrow, and can close."], "caution": "Some of these results are doubtful; see the notes after them.", "structure": {"cell": {"a": 7.378, "b": 7.63, "c": 9.673, "alpha": 82.15, "beta": 76.39, "gamma": 85.82}, "sites": [["Cu", "2i", 0.1655, 0.3309, 0.3854], ["C", "2i", 0.079, 0.1447, 0.6661], ["C", "2i", 0.171, 0.8127, 0.928], ["C", "2i", 0.1919, 0.1122, 0.5205], ["C", "2i", 0.1982, 0.5874, 0.1309], ["C", "2i", 0.2798, 0.7183, 0.0241], ["C", "2i", 0.3648, 0.1825, 0.4604], ["C", "2i", 0.4447, 0.327, 0.8834], ["C", "2i", 0.4634, 0.7601, 0.016], ["C", "2i", 0.4626, 0.548, 0.2218], ["N", "2i", 0.0123, 0.2109, 0.0601], ["N", "2i", 0.0644, 0.0949, 0.1576], ["N", "2i", 0.0856, 0.9939, 0.7758], ["N", "2i", 0.2357, 0.942, 0.8246], ["N", "2i", 0.287, 0.5049, 0.2287], ["H", "2i", 0.0687, 0.8313, 0.333], ["H", "2i", 0.0576, 0.5475, 0.1395], ["H", "2i", 0.1288, 0.2587, 0.701], ["H", "2i", 0.1529, 0, 0.4776], ["H", "2i", 0.3014, 0.2995, 0.8881], ["H", "2i", 0.4264, 0.2665, 0.5176], ["H", "2i", 0.4595, 0.1267, 0.3717], ["H", "2i", 0.4696, 0.5217, 0.6976], ["H", "2i", 0.4676, 0.1413, 0.0677], ["Br", "2i", 0.1611, 0.6174, 0.5912]], "relaxed_in": "r²SCAN+rVV10", "starting_structure": "a measured one from the Crystallography Open Database"}, "values": {"stable_charges": null, "transition_levels": null, "formation_energy_with_fermi_level_at_valence_band_top_eV": null, "formation_energy_with_fermi_level_in_mid_gap_eV": null}, "ground_state": {"method": "r²SCAN+rVV10", "program": "our DFT code", "energy_above_hull_meV_per_atom": 279, "magnetic_order": "none"}, "notes_on_the_results": {"notes": ["Charges from +2 to −2 were calculated, in a supercell of 100 atoms whose images lie 10.2 Å apart. There, at one mean-value k-point, away from Γ, VASP relaxed twelve defect structures with PBEsol, and then, with r²SCAN+rVV10, the best at each charge that the defect held. A relaxation stops, often at its first step in the second functional, once it is predicted to gain under 4 meV more in the first or 8 meV in the second, and that gain is counted. One that runs out of steps may have up to 50 meV left. The size correction (after Kumagai and Oba) uses a static permittivity of 3.4 to 4.4 by axis. Of two sites it is on the one that is lowest at a charge of 0, by 2.71 eV in PBEsol. Its other charges were started only there, and on another site its levels may differ. Of the nine sites that C has, only three were calculated.", "The band edges are HSE06's, by our DFT code, 3.6 eV apart. Aligned by the mean electrostatic potential, HSE06's valence-band top lies 0.69 eV below r²SCAN+rVV10's, and its conduction-band bottom 0.40 eV above r²SCAN+rVV10's, whose gap is 2.51 eV with the supercell's settings. Unless it is said below, a deep level stays put while those edges move, so its depth changes by that edge's shift.", "The defect's levels aren't settled, since at a charge of +2 and −2 the whole cell rearranged. Started from the same rearrangement, the perfect supercell gains nothing that matters in PBEsol, so the rearrangement is the defect's own, and reaches too far for this cell.", "The study goes on without counting those runs of the defect, so none of the numbers below is settled. That leaves no calculated state at a charge of +2, though one there may be stable. It may lie far lower, so any formation energy below may be far too high, and any charge beyond those that were calculated is a guess. The states that are counted give no level in the gap.", "At a charge of 0, one H atom nearby moves 2.1 Å, into the empty site, and then has 1 C at 1.10 Å, while one other H atom moves 1.2 Å towards the site, and 3 atoms have between them formed 1 C–H bond of 1.10 Å and 1 C–C bond of 1.49 Å.", "Formation energy, not settled: 0.47 eV with the Fermi level in mid-gap (0.47 eV at the valence-band top and 0.47 eV at the conduction-band bottom), with a chemical potential, counted from the element at 0 K, of 0.00 eV for C, in equilibrium with elemental C and solid C₃H₆N₆. By these energies the crystal can't form from Br₂, H₂ and N₂ at 1000 K and 1 bar (−1.08 eV for Br, −0.71 eV for H and −1.03 eV for N), so, of the growths that its competing phases allow, the one that needs the least of those gases is taken, whether or not it is the best. These energies put the crystal 279 meV per atom above its competing phases of other formulas, so it is taken as level with them, which narrows the chemical potentials' range or fixes them.", "At a charge of +2 and −2 at least one starting structure didn't settle, or rearranged the whole cell, and is left out. It didn't settle on every site, so a lower one may have been missed.", "These further numbers aren't settled. Another state at a charge of −2 isn't counted, since the whole cell rearranged. If it is counted, then by r²SCAN+rVV10's own states, at 0, −1 and −2, the uncounted state at a charge of −2 misses being stable by 0.84 eV."], "on_the_method": {"known_error": "This sort of defect wasn't checked systematically, but donors' levels deeper than 0.1 eV were 0.4 eV from measured ones on average, and anion vacancies' 0.6 eV; formation energies were 0.5 eV off for Schottky and Frenkel pairs, nearly all in halides, and a like calculation of neutral oxygen vacancies was 0.8 eV off."}}, "run_times": {"this_property": ["Our DFT code, r²SCAN single point, 2 runs (50 atoms): 12 s (18 k-points) and 21 s (75 k-points) on 16 vCPUs.", "Our DFT code, r²SCAN single point with band energies, 2 runs (50 atoms, 18 k-points): 16 s (bands at 45 k-points) and 30 s (bands at 107 k-points) on 16 vCPUs (AMD EPYC).", "Our DFT code, HSE06 single point with band energies (50 atoms, 18 k-points, bands at 2 k-points): 2.8 min on 32 vCPUs (Intel Xeon).", "Our DFT code, r²SCAN single point with band energies (50 atoms, 40 k-points, bands at 4 k-points): 19 s on 16 vCPUs (Intel Xeon).", "Our DFT code, r²SCAN DFPT Γ-point phonons, permittivity and Born charges with their ground state (50 atoms, 32 k-points, further k-points of its own for the field's response): 2.0 min on 16 vCPUs (AMD EPYC).", "pydefect, finite-size charge corrections, 13 runs: 2 s each on 4 vCPUs (AMD EPYC), summing to 26 s.", "Its runs, timed or not, include those on the perfect crystal, and any on an element, but not those behind its hull of competing phases."]}}